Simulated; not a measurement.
{"property": "core-level binding energies and their shifts (XPS)", "surface": "GaN(0001), with OH on three in four of the top Ga atoms and H₂O on the rest", "species": "What this step leaves on the surface.", "step": "First ligand exchange, on GaN(0001), with OH on three in four of the top Ga atoms and H₂O on the rest: Si₂Cl₆ binds at O–H and loses Cl as HCl", "equation": "O–H* + Si₂Cl₆ → O–Si(SiCl₃)Cl₂* + HCl", "notation": "A star marks what is bound to the surface. SiCl₃ is trichlorosilyl.", "molecules": ["Si₂Cl₆, hexachlorodisilane (HCDS)", "HCl, hydrogen chloride"], "structure_from": "r²SCAN+rVV10 in our DFT code relaxed it, after a search with a learned potential. In that functional the step's energy is -0.64 eV, where a negative one is downhill. That doesn't show that the step occurs, and the product may have lower forms.", "series": ["Core levels after a step on several surfaces: Si₂Cl₆ binds at X–H and loses Cl as HCl, changing the surface"], "slab": "The slab was cut from the bulk crystal, with 4 bilayers, and H on three in four of the back's N atoms, which fills its bands. The lowest 2 bilayers and those H are held. The top's arrangement is the lowest in DFT of several that annealing with the learned potential PET-MAD-S proposed. Here its cell has 48 N, 48 Ga, 12 O, 23 H, 2 Si and 5 Cl in all, on 1.05 nm², which makes 0.95 of the added species per nm². The slab is undoped, so the field of the crystal's spontaneous polarisation isn't screened by carriers. The clean face is metastable, as a rearranged form of a slab of 132 atoms lies about 0.3 eV lower in r²SCAN+rVV10.", "definition": "A binding energy is the energy that takes one electron out of that atom's core shell, with the other electrons relaxed and the nuclei held, as in the main line of an X-ray photoelectron spectrum (XPS). It counts from the clean face's vacuum level, with the substrate's own lines held where they are on the clean face, as spectra are aligned in practice. A measured spectrum counts from the sample's Fermi level, and so lies several eV lower, so it's the distances between the lines here, the substrate's included, that compare with one. A shift is this line less the other, so that a positive one is a higher binding energy. Its initial-state part is the change in the depth of the shell's Kohn–Sham level without a hole, and its final-state part is the rest, which is negative where the hole is better screened. Satellites, multiplets and vibrations are left out.", "method": "Plane-wave PAW DFT in VASP 6.6.1, in r²SCAN, HSE06 and PBEsol, all on that one structure, with a cutoff of 450 eV, real-space projectors, Gaussian smearing of 0.05 eV, a shifted 2×2 mesh, and the Coulomb kernel cut off across the vacuum. The PAW files are N_GW, Ga_d, O, H, Si_GW and Cl_GW. Each energy is the difference of two self-consistent total energies, with and without the hole (ΔSCF). The hole is spherical and has no spin, and the rest of the core is frozen. The runs have no spin. The electron leaves the slab. Our own classical correction turns the thin slab, with a hole in every cell, into a thick solid with one hole. It treats the hole as a charge in a layered dielectric (after Komsa and Pasquarello, Phys. Rev. Lett. 110, 095505, 2013), whose permittivity is the slab's own answer to a field in r²SCAN. With a hole the bands' fillings are held, with few or no empty bands, so VASP's warnings of too few bands and of their order are expected. The energy is minimised until a step gains under 3 meV, or for at most 16 steps (twice, if those still gain over 30), in PBEsol from the ground state's orbitals, and then in each other functional from the last one's. That aims at the state which grows out of the ground state, though where the hole pulls an empty level down, electrons can drift into it. HSE06 took one point of that mesh, plus r²SCAN's change from there to the whole mesh. Charges are Bader's, from critic2, and count the hole's own. They're only a rough guide to a shift, since a hole makes its atom's basin swell, and the border between two atoms of one element moves easily. So a species' gain of Bader electrons overstates what the hole draws from the slab, most of all where its atom is bonded to the surface. A bond here is a distance within about 0.4 Å of the sum of two covalent radii. For H that is 0.3 Å, so a line's fragment may be named without an H that bridges to the surface.", "scale": "The calculation gives only differences, so each functional is made to match one measured line of each element, which no shift depends on: Si 2p3/2 at 107.1 eV in SiH4 gas (our estimate from the 107.3 eV that Ozaki et al., 2016 give for Si 2p, which we take for the doublet's centre); Cl 2p3/2 at 207.39 eV in HCl gas (as given by Beach, 1985); O 1s at 539.9 eV in H2O gas (as given by Ozaki et al., 2016); Ga 2p3/2 at 1116.4 eV from the Fermi level in gallium (as given by the X-Ray Data Booklet), with HSE06 made to match r²SCAN on GaMe3 gas instead; N 1s at 405.52 eV in NH3 gas (as given by Jana and Herbert, 2023). ", "known_errors": "Our lab check was on OH, water and small molecules on oxides, half of them on TiO₂. r²SCAN missed 14 measured shifts between two lines of one element in one sample by 0.30 eV on average, or 11% of their mean size (HSE06 by 0.31 eV and PBEsol by 0.29 eV), and by 1.1 at most, and had the right sign in 14 of the 14 of 0.2 eV or more. It missed 4 distances between lines of unlike elements by 0.34 eV on average, or 0.16% (HSE06 by 0.26 eV and PBEsol by 0.53 eV), and by 0.5 at most. That met our own marks. It had no case like this one, with such a species on this sort of substrate, so these values' errors may be larger. The scale of Ga is set in a metallic crystal, and carries over to other materials less well. On such scales r²SCAN's binding energies of gases were off from measurements by -0.1 to +0.1 eV for Sn, -1.2 to -0.3 eV for Ti, -1.1 to -0.3 eV for Cr, +0.3 to +0.4 eV for Fe and +0.2 to +0.9 eV for Co (at most 0.3%), and no other element was tested. A distance between such a line and another element's has that error too, and shifts between like compounds should be surer. On the molecules by which we chose the PAW files, r²SCAN's shifts differed on average from those of all-electron PySCF, whose whole core relaxes, by 0.18 eV for Si (7%; 6 molecules; 0.11 eV in the final-state part alone), 0.09 eV for Cl (3%; 7 molecules; 0.03 eV in the final-state part alone), 0.03 eV for O (2%; 8 molecules; 0.05 eV in the final-state part alone), 0.04 eV for Ga (2%; 4 molecules; 0.29 eV in the final-state part alone) and 0.04 eV for N (1%; 8 molecules; 0.02 eV in the final-state part alone). In tests on a few insulators and semiconductors, a line moved by 0.03 eV on average and 0.16 at most with the holes twice as far apart, at the same coverage (21 holes, in PBEsol); by 0.03 eV on average and 0.10 at most with a thicker slab (9 holes, in PBEsol); by 0.01 eV on average and 0.08 at most with a finer k-mesh (15 holes, in PBEsol); by 0.03 eV on average and 0.13 at most with a cutoff of 600 eV and exact projectors (9 holes, in r²SCAN). Between our thin slabs of one compound, the distance of the substrate's own lines from each other varies by up to about 0.4 eV (0.7 in SrTiO₃). No shift of a surface species from a free molecule was checked against measurements, and such a one also has the error of the face's vacuum level. The lines are for this coverage, and include the field of the species in the other cells. In three PBEsol tests outside metals, a quarter of the coverage moved a line by 0.14 to 0.37 eV, or 14 to 27% of the species' change to the vacuum level. A line also depends on its structure: bonds 0.02 Å shorter moved one molecule's Hf 4f by 0.22 eV.", "doubts_on_the_structure": ["Each line's atom is described by its bonds in the structure that was used."], "substrate": {"about": "Its own lines are of a hole on one atom near the clean slab's middle, which is only 6 Å under its outermost atoms, moved by their initial-state shifts to the mean of that element's atoms there.", "doubt": "This polar slab has a field of its own, which tilted the inner levels by about 0.12 eV a bilayer in a PBEsol test of one ending. That lowers the top's lines against the substrate's own by roughly 0.2 eV, which isn't taken out, and can be most of a shift.", "binding_energy_eV": {"Ga 2p3/2": {"r²SCAN": 1122.23, "HSE06": 1122.35, "PBEsol": 1122.02}, "N 1s": {"r²SCAN": 402.21, "HSE06": 402.36, "PBEsol": 402.37}}, "standard_deviation_of_those_atoms'_levels_in_r²SCAN_eV": {"Ga": 0.08, "N": 0.02}, "electronic_permittivity_in_the_slab's_middle_in_r²SCAN": 5.4, "change_of_the_vacuum_level_from_the_clean_face's_in_r²SCAN_eV": 0.73}, "lines": [{"line": "Si 2p3/2", "atom": "Si1", "which_is": "Si in Cl5Si2, bonded to 2 Cl and Si, and to O of the surface", "atoms_like_it_with_itself": 1, "bond_lengths_ang": {"Cl": [2.08, 2.08], "Si": [2.35], "surface O": [1.58]}, "height_over_the_clean_face's_outermost_heavy_atom_ang": 1.6, "binding_energy_eV": {"r²SCAN": 107.16, "HSE06": 107.3, "PBEsol": 107.0}, "shifts": [{"from": "free Si2Cl6's Si bonded to 3 Cl and Si", "eV": {"r²SCAN": -2.02, "HSE06": -2.0, "PBEsol": -2.05}, "initial-state_part_in_r²SCAN_eV": -1.06, "final-state_part_in_r²SCAN_eV": -0.96}], "in_r²SCAN": {"bader_charge_without_and_with_the_hole_e": [2.3, 1.68], "species'_gain_of_bader_electrons_with_the_hole": 0.28, "correction_for_the_hole's_images_already_included_eV": 3.72}}, {"line": "Cl 2p3/2", "atom": "Cl2", "which_is": "Cl in Cl5Si2, bonded to Si", "atoms_like_it_with_itself": 5, "bond_lengths_ang": {"Si": [2.04]}, "height_over_the_clean_face's_outermost_heavy_atom_ang": 2.7, "binding_energy_eV": {"r²SCAN": 204.71, "HSE06": 204.73, "PBEsol": 204.64}, "shifts": [{"from": "free Si2Cl6's Cl bonded to Si", "eV": {"r²SCAN": -1.75, "HSE06": -1.73, "PBEsol": -1.78}, "initial-state_part_in_r²SCAN_eV": -0.82, "final-state_part_in_r²SCAN_eV": -0.93}], "in_r²SCAN": {"bader_charge_without_and_with_the_hole_e": [-0.73, 0.01], "species'_gain_of_bader_electrons_with_the_hole": 0.09, "range_of_the_like_atoms'_initial-state_shifts_from_this_one_eV": [-0.19, 0.08], "correction_for_the_hole's_images_already_included_eV": 3.87}}, {"line": "Si 2p3/2", "atom": "Si3", "which_is": "Si in Cl5Si2, bonded to 3 Cl and Si", "atoms_like_it_with_itself": 1, "bond_lengths_ang": {"Cl": [2.04, 2.04, 2.05], "Si": [2.35]}, "height_over_the_clean_face's_outermost_heavy_atom_ang": 2.9, "binding_energy_eV": {"r²SCAN": 107.49, "HSE06": 107.63, "PBEsol": 107.33}, "shifts": [{"from": "free Si2Cl6's Si bonded to 3 Cl and Si", "eV": {"r²SCAN": -1.69, "HSE06": -1.67, "PBEsol": -1.72}, "initial-state_part_in_r²SCAN_eV": -0.77, "final-state_part_in_r²SCAN_eV": -0.92}], "in_r²SCAN": {"bader_charge_without_and_with_the_hole_e": [2.17, 1.38], "species'_gain_of_bader_electrons_with_the_hole": 0.12, "correction_for_the_hole's_images_already_included_eV": 3.89}}, {"line": "O 1s", "atom": "O4", "which_is": "surface O bonded to Ga, and to Si of the species", "atoms_like_it_with_itself": 1, "bond_lengths_ang": {"Ga": [1.84], "species Si": [1.58]}, "height_over_the_clean_face's_outermost_heavy_atom_ang": 0.0, "binding_energy_eV": {"r²SCAN": 535.95, "HSE06": 535.94, "PBEsol": 535.94}, "in_r²SCAN": {"bader_charge_without_and_with_the_hole_e": [-1.5, -0.86], "correction_for_the_hole's_images_already_included_eV": 3.51}}, {"line": "O 1s", "atom": "O5", "which_is": "surface O bonded to 2 H and Ga", "atoms_like_it_with_itself": 1, "bond_lengths_ang": {"H": [1.01, 1.01], "Ga": [1.93]}, "hydrogen_bonds": ["donated to O, 1.68 Å from the H", "donated to O, 1.70 Å from the H"], "height_over_the_clean_face's_outermost_heavy_atom_ang": -0.1, "binding_energy_eV": {"r²SCAN": 538.06, "HSE06": 538.1, "PBEsol": 537.9}, "in_r²SCAN": {"bader_charge_without_and_with_the_hole_e": [-1.33, -0.85], "correction_for_the_hole's_images_already_included_eV": 3.35}}, {"line": "O 1s", "atom": "O6", "which_is": "surface O bonded to H and Ga", "atoms_like_it_with_itself": 1, "bond_lengths_ang": {"H": [0.96], "Ga": [1.84]}, "hydrogen_bonds": ["donated to Cl, 2.38 Å from the H", "accepted from O, 1.68 Å from the H"], "height_over_the_clean_face's_outermost_heavy_atom_ang": -0.1, "binding_energy_eV": {"r²SCAN": 536.24, "HSE06": 536.23, "PBEsol": 536.21}, "in_r²SCAN": {"bader_charge_without_and_with_the_hole_e": [-1.29, -0.85], "correction_for_the_hole's_images_already_included_eV": 3.37}}], "agreement_of_the_functionals": {"shifts_whose_sign_they_agree_on": 3, "shifts_whose_sign_they_disagree_on": 0, "their_mean_span": "0.05 eV, or 3% of the shifts' mean size"}, "clean_face's_top_atoms'_binding_energies_in_r²SCAN_eV": ["O bonded to 2 H and Ga, 0.0 Å deep: 538.25", "O bonded to H and Ga, 0.0 Å deep: 536.27"], "structure": {"about": "In Å, with z along the outward normal. The atoms with lines are numbered, and the rest of the species and the slab's nearest atoms follow.", "cell_ang": [[11.006, 0.0, 0.0], [-5.503, 9.531, 0.0], [0.0, 0.0, 27.0]], "atoms": ["Si1 0.00 0.00 0.00", "Cl2 3.53 -0.62 1.14", "Si3 1.87 0.55 1.32", "O4 0.00 -0.14 -1.57", "O5 -5.66 -0.13 -1.66", "O6 -3.25 0.87 -1.68", "Cl 2.39 2.52 1.17", "Cl 1.17 0.28 3.23", "Cl -1.31 1.44 0.72", "Cl -0.70 -1.78 0.83", "H -2.91 1.51 -1.04", "H -4.85 0.42 -1.43", "H -6.51 0.36 -1.44", "Ga -2.90 1.27 -3.44", "Ga -0.09 -0.29 -3.40", "Ga -5.60 -0.29 -3.59", "H -3.01 -1.35 -1.15", "H -0.32 -3.15 -1.04", "O -8.02 1.13 -1.62", "H -4.88 -2.69 -1.41", "H -7.65 1.98 -1.31", "N -3.77 -0.32 -4.14", "H -6.57 -2.78 -1.46", "N -6.51 1.30 -4.15", "O -5.72 2.89 -1.63", "O -3.22 -2.15 -1.65", "N -1.03 1.29 -4.04", "N 1.74 -0.33 -4.05", "H -0.78 3.63 -1.33", "O -7.99 -2.19 -1.67", "O -5.66 -3.25 -1.65", "N -6.52 -1.88 -4.14", "N -1.02 -1.88 -4.02", "N -3.78 2.86 -4.11"]}, "run_times": ["the ground state of a slab in VASP, in PBEsol and then r²SCAN, with its answer to a field (138 atoms): 1,966 s on 16 vCPUs (AMD EPYC).", "the ground state of a slab in VASP, in PBEsol and then r²SCAN and then HSE06 (138 atoms): 3,735 s on 16 vCPUs (Intel Xeon).", "a core hole of a slab in VASP, in PBEsol and then r²SCAN, 6 runs (138 atoms): 654 to 830 s each on 16 vCPUs (AMD EPYC, Intel Xeon).", "a core hole of a slab in VASP, in PBEsol and then r²SCAN and then HSE06, 6 runs (138 atoms): 2,504 to 2,963 s each on 16 vCPUs (AMD EPYC, Intel Xeon)."]}